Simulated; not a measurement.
{"formula": "Hg3CdTe4", "space_group": "P-43m", "property": "core-level shift in X-ray photoemission", "of": {"line": "Te 3d", "reference": "NiTe₂, in space group 164"}, "method": {"name": "r²SCAN without spin–orbit coupling, with a core electron taken out of one atom in a supercell of 32 atoms, and the valence electrons relaxed (ΔSCF). Our own script subtracts the reference crystal's result", "program": "VASP 6.6.1", "known_error": "In our tests on 43 lines of metals it missed the measured shifts by 0.3 eV on average, and Pd's and Pt's in intermetallics were about 0.6 too high."}, "notes": ["A positive shift is a higher binding energy than the reference's. The initial-state part is from the level's depth in the ground state, and the screening part is positive where the hole is screened less well than in the reference. Satellites, vibrations and surfaces are left out.", "The level's depth is from the crystal's own cell, and the screening part from two runs of the supercell with the same settings, with the hole and without. There the hole's atom is a species of its own, and the others may have softer PAW files.", "The reference was calculated at its measured structure."], "caution": "Some of these results are doubtful; see the notes after them.", "structure": {"cell": {"a": 6.525}, "sites": [["Hg", "3c", 0, 0.5, 0.5], ["Cd", "1a", 0, 0, 0], ["Te", "4e", 0.2496, 0.2496, 0.2496]], "relaxed_in": "r²SCAN+rVV10", "starting_structure": "a calculated one from the Materials Project"}, "values": {"binding_energy_from_the_fermi_level_eV": 572.2, "binding_energy_shift_eV": -0.42, "initial_state_part_eV": -0.82, "screening_part_eV": 0.4, "counted_from": "the Fermi level", "reference_counted_from": "the Fermi level"}, "ground_state": {"method": "r²SCAN+rVV10", "program": "our DFT code", "energy_above_hull_meV_per_atom": 4, "magnetic_order": "none"}, "notes_on_the_results": {"notes": ["The crystal has too few states at the Fermi level to take the hole's electron, so the supercell is left charged, with no correction for that. The energies may be too low by 0.1 to 0.3 eV.", "The remaining notes are on the crystal's structure and ground state.", "The ground state's bands, in r²SCAN+rVV10, touch or overlap only slightly, and that functional can close a real gap."]}, "run_times": {"this_property": ["VASP, r²SCAN ground state with its core levels, 2 runs: 75 s (8 atoms, 500 k-points) and 87 s (3 atoms, 3,757 k-points) on 16 vCPUs (AMD EPYC).", "VASP, r²SCAN ΔSCF core-level binding energy from a ground state and a core-hole run, 3 runs: from 2.6 min (32 atoms, 3×3×3 k-mesh) to 10 min (54 atoms, 25 k-points) on 16 vCPUs, summing to 16 min.", "Together these used 5.0 vCPU-hours.", "Its runs, timed or not, include those on its reference."]}}